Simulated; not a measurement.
{"formula": "Mg2CuAl", "space_group": "P4mm", "property": "orbital make-up of the electronic states", "method": {"name": "r²SCAN, with Löwdin's projections of the states", "program": "our DFT code", "known_error": "In our tests on 61 crystals, our DFT code and VASP agreed within 0.05 eV on a centre and 1 point on a share nine times in ten, but another choice of orbitals often changes a share by 10 to 60% of itself, and typically moves a centre by 0.1 eV, or by 0.3 for an early metal's d and 0.7 for a metal's p."}, "notes": ["Our DFT code projects the states on free atoms' orbitals, made orthogonal by Löwdin's method, and our own script averages over energy, so counts and shares are approximate.", "A shell's centre is the mean energy of the middle 80% of its filled states, over all its element's atoms, and its marks are the means around their 10% and 90% points. Its count includes its share of the bonds, so a formally empty shell has one too.", "Energies are from the Fermi level, and states are counted down to −12 eV, or −17 for Al 3p. A shell may have gaps between its marks, so its centre is a mean and needn't be a level. Weight in a distant band can pull a mark far out, and the centre too.", "Densities of states are of both spins, and are converged to about 5%, except beside narrow peaks and in dips. Those at the Fermi level are averaged over about 0.1 eV, so beside a steep edge they take in its tail."], "caution": "Some of these results are doubtful; see the notes after them.", "values": {"filled_shells": {"Cu 3d": {"electrons_per_atom": 9.8, "centre_eV": -3.88, "lower_mark_eV": -4.7, "upper_mark_eV": -3.0}, "Al 3p": {"electrons_per_atom": 2.9, "centre_eV": -3.71, "lower_mark_eV": -7.4, "upper_mark_eV": -0.9}}, "states_at_the_fermi_level_per_eV_per_atom": 0.33, "mean_states_per_eV_per_atom_in_ranges_from_the_fermi_level": {"−1.5 to 0 eV": 0.31, "−0.3 to 0 eV": 0.35, "0 to 0.3 eV": 0.34, "0 to 1.5 eV": 0.37}, "shares_at_the_fermi_level_percent": {"Al 3p": 23, "Cu 3d": 5, "the rest": 72}, "states_at_the_fermi_level_per_eV_per_atom_of_its_element": {"Cu 3d": 0.063, "Al 3p": 0.3}}, "structure": {"cell": {"a": 3.014, "c": 7.625}, "sites": [["Mg", "1a", 0, 0, 0], ["Mg", "1b", 0.5, 0.5, 0.318], ["Cu", "1a", 0, 0, 0.5456], ["Al", "1b", 0.5, 0.5, 0.7245]], "relaxed_in": "r²SCAN", "starting_structure": "a calculated one from the Alexandria database"}, "ground_state": {"method": "r²SCAN", "program": "our DFT code", "energy_above_hull_meV_per_atom": 107, "magnetic_order": "none"}, "notes_on_the_results": {"notes": ["Within 1.5 eV of the Fermi level the density of states, per eV and atom and averaged over about 0.1 eV, is highest (0.46) at +0.95 eV. Within 1.5 eV of the Fermi level it is lowest (0.25) at −0.85 eV.", "The rest of the states lies in shells that aren't named, such as most elements' outer s, or in no orbital, as between the atoms. At the Fermi level it is so large that the named shells are a poor description. Most metals' empty p shells aren't projected on, so their neighbours' counts and shares take in part of that weight."]}, "run_times": {"this_property": ["Our DFT code, r²SCAN single point with density of states (4 atoms, 720 k-points, 4,356-point k-mesh for the density of states): 35 s on 4 vCPUs (Intel Xeon)."]}}